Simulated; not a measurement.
{"formula": "Mg3AsN", "space_group": "Pm-3m", "property": "Seebeck coefficient against doping and temperature", "of": {"carriers": "holes"}, "method": {"name": "Boltzmann equation at a constant relaxation time, on r²SCAN's bands with spin–orbit coupling", "program": "The DFT code and BoltzTraP2 26.3.1", "known_error": "In our only tests with gaps over 1 eV in r²SCAN, on three oxides and TiCoSb, whose gaps reach 2.2 eV, it fell short of all 14 measured coefficients, typically by a third."}, "notes": ["BoltzTraP2 interpolated the bands from 132 k-points that symmetry leaves distinct, and misses further points near the edges by about 2 meV.", "Each mass is that of one parabolic band with as many holes and the same conductivity or Seebeck coefficient.", "While one sign of carrier conducts, the coefficient depends on how the relaxation time changes with energy, and not on its length. The second set of values has scattering in proportion to the density of states, which in doped crystals missed measurements by more, nearly always falling short, and sometimes had the wrong sign.", "Doping only moves the Fermi level in the static crystal's bands, which is crude at 10²¹ per cm³. Phonon drag and polarons are left out, and whether the crystal can be so doped or so heated isn't calculated.", "The remaining notes are on the crystal's structure and ground state.", "The gap in r²SCAN is typically 20 to 30% too narrow, by our tests."], "values": {"net_doping_per_cm3": [1e+18, 1e+19, 1e+20, 1e+21], "seebeck_coefficient_microvolt_per_K": {"300 K": [462, 268, 108, 43], "600 K": [571, 374, 195, 86], "900 K": [650, 453, 266, 135]}, "seebeck_coefficient_with_scattering_by_density_of_states_microvolt_per_K": {"300 K": [402, 210, 57, 13], "600 K": [496, 299, 120, 26], "900 K": [557, 360, 173, 44]}, "conductivity_over_relaxation_time_1e18_per_ohm_m_s": {"300 K": [0.048, 0.48, 4.2, 30], "600 K": [0.041, 0.4, 3.8, 29], "900 K": [0.036, 0.35, 3.4, 28]}, "fermi_level_below_the_valence_band_top_eV": {"300 K": [-0.07, -0.01, 0.08, 0.31], "600 K": [-0.21, -0.09, 0.05, 0.29], "900 K": [-0.38, -0.2, -0.01, 0.26]}, "conductivity_mass_in_electron_masses": {"300 K": [0.58, 0.59, 0.67, 0.94], "600 K": [0.69, 0.7, 0.75, 0.96], "900 K": [0.79, 0.8, 0.83, 1.0]}, "seebeck_mass_in_electron_masses": {"300 K": [0.78, 0.79, 0.85, 1.4], "600 K": [0.91, 0.92, 0.99, 1.5], "900 K": [1.1, 1.1, 1.2, 1.8]}, "highest_power_factor_over_relaxation_time_1e10_W_per_m_K2_s": {"300 K": 5.6, "600 K": 22, "900 K": 51}, "doping_at_that_power_factor_per_cm3": {"300 K": 7e+20, "600 K": 1e+21, "900 K": 1e+21}, "seebeck_coefficient_at_that_power_factor_microvolt_per_K": {"300 K": 49, "600 K": 86, "900 K": 135}, "with_a_coefficient_of_at_least_100_microvolt_per_K": {"highest_power_factor_over_relaxation_time_1e10_W_per_m_K2_s": {"300 K": 4.9, "600 K": 20}, "doping_at_that_power_factor_per_cm3": {"300 K": 6e+19, "600 K": 6e+20}, "seebeck_coefficient_at_that_power_factor_microvolt_per_K": {"300 K": 136, "600 K": 101}}, "gap_of_these_bands_eV": 2.01}, "structure": {"cell": {"a": 4.204}, "sites": [["Mg", "3c", 0, 0.5, 0.5], ["As", "1a", 0, 0, 0], ["N", "1b", 0.5, 0.5, 0.5]], "relaxed_in": "r²SCAN", "starting_structure": "a calculated one from the Materials Project"}, "ground_state": {"method": "r²SCAN", "program": "dft", "energy_above_hull_meV_per_atom": 0, "magnetic_order": "none"}, "notes_on_the_results": {"notes": ["The bands have a gap of 2.01 eV, against a gap of 2.08 eV without spin–orbit coupling.", "Within 0.3 eV of their top, the valence bands have maxima at Γ (one valley, shared by 2 bands) and at Γ (one valley, 0.20 eV lower).", "The highest power factor is sought among the dopings of 10¹⁷ to 10²¹ per cm³ that give the coefficient the carriers' own sign, and leave the Fermi level within 0.5 eV of the gap. At 600 and 900 K it is still rising at one of those limits. At 300 and 600 K its coefficient is under 100 μV/K in size, so the carriers' own conduction of heat would leave a poor thermoelectric."]}, "run_times": {"this_property": ["r²SCAN+SOC single point with band energies, 4 runs (5 atoms, 128 k-points): from 7 s (bands at 28 k-points) to 12 s (bands at 49 k-points) on 4 vCPUs, summing to 37 s.", "BoltzTraP2, band interpolation and Boltzmann transport (5 atoms, 6 bands, 132 irreducible k-points): 13 s on 4 vCPUs (AMD EPYC).", "BoltzTraP2, band interpolation and search for valleys (5 atoms, 6 bands, 132 irreducible k-points): 13 s on 4 vCPUs (AMD EPYC).", "Together these used 4.2 vCPU-minutes."]}}